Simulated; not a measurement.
{"formula": "Zn3AsI3", "space_group": "Pm", "property": "relaxed structure and formation energy", "method": {"name": "r²SCAN+rVV10", "program": "our DFT code"}, "notes": ["A learned potential took the relaxation's first steps, and DFT finished it. No distortion of lower symmetry was looked for, except any that an order of spins or orbitals brings, so the crystal may be unstable against one.", "The values with spin–orbit coupling rest on a further run, with no atom moved. All the others leave it out. In our tests on six compounds, our DFT code and VASP differed by 0.01 eV per atom on average in the coupling's effect on the formation energy.", "The hull is built from a list of measured and predicted phases of these elements, in the same method. Most of those were relaxed by a learned potential and then loosely by DFT, which in a few left the potential's cell as it was.", "A label such as Zn1 counts that element's sites, in the structure's order.", "The formation energy is relative to hcp Zn, grey As and solid I₂.", "Our list of phases has no other structure of this formula, so none was compared.", "The gap in r²SCAN+rVV10 is typically 20 to 30% too narrow, by our tests."], "structure": {"cell": {"a": 6.934, "b": 4.19, "c": 7.312, "beta": 90.12}, "sites": [["Zn", "1a", 0, 0, 0], ["Zn", "1a", 0.4688, 0, 0.7313], ["Zn", "1b", 0.0285, 0.5, 0.5795], ["As", "1a", 0.1281, 0, 0.7004], ["I", "1a", 0.6268, 0, 0.056], ["I", "1b", 0.1311, 0.5, 0.2069], ["I", "1b", 0.6295, 0.5, 0.5436]], "relaxed_in": "r²SCAN+rVV10", "before_relaxation": {"source": "a calculated one, made by putting other elements into a structure from the Materials Project or the Crystallography Open Database and relaxing it with the learned potential PET-OMat", "space_group": "Pm", "cell": {"a": 7.098, "b": 4.286, "c": 7.494, "beta": 90.36}, "sites": [["Zn", "1a", 0, 0, 0], ["Zn", "1a", 0.4668, 0, 0.7306], ["Zn", "1b", 0.0281, 0.5, 0.584], ["As", "1a", 0.1271, 0, 0.7025], ["I", "1a", 0.6295, 0, 0.0496], ["I", "1b", 0.1226, 0.5, 0.2099], ["I", "1b", 0.63, 0.5, 0.5489]]}}, "values": {"formation_energy_eV_per_atom": -0.516, "energy_above_hull_meV_per_atom": 0, "cohesive_energy_eV_per_atom": 2.3, "band_gap_eV": 2.02, "gap_is_direct": true, "least_direct_gap_eV": 2.02, "density_g_per_cm3": 5.09, "volume_Å3_per_atom": 30.35, "magnetic_order": "none", "formation_energy_with_spin_orbit_eV_per_atom": -0.505, "band_gap_with_spin_orbit_eV": 1.94, "least_direct_gap_with_spin_orbit_eV": 1.94, "dimensions_of_bonding": 3, "is_polar": true, "nearest_neighbours_Å": {"Zn–As": 2.37, "Zn–I": 2.61}, "neighbours": {"Zn1 and Zn2": "1 As at 2.37 Å and 3 I at 2.61 to 2.74 Å [ZnAsI₃ tetrahedron, angles 100 to 121°]", "Zn3": "2 As at 2.38 Å (124° apart) and 2 I at 2.78 and 2.82 Å [ZnAs₂I₂ tetrahedron, angles 99 to 124°]", "As": "4 Zn (2 at 2.37 and 2 at 2.38 Å)", "I1": "2 Zn at 2.61 and 2.62 Å (106° apart)", "I2 and I3": "3 Zn at 2.74 to 2.82 Å"}, "shortest_distances_of_other_pairs_Å": {"Zn–Zn": 3.73}, "lowest_mixture_of_other_formulas": [{"formula": "Zn2AsI", "space_group": "I-42d", "share_of_atoms": 0.571, "formation_energy_eV_per_atom": -0.381, "structure_is_from": "OQMD"}, {"formula": "ZnI2", "space_group": "I4_1/acd", "share_of_atoms": 0.429, "formation_energy_eV_per_atom": -0.673, "structure_is_from": "the Materials Project"}], "energy_above_that_mixture_meV_per_atom": -10}, "notes_on_the_results": {"notes": ["Through their 1 As and 3 I, Zn1 and Zn2 each share corners with 8 Zn (Zn–As/I–Zn 100 to 117°). Through its 2 As and 2 I, Zn3 shares corners with 10 Zn (Zn–As/I–Zn 104 to 124°).", "The relaxed crystal is itself among the listed phases, one built by analogy with a form of Cd₃AsI₃.", "No moments survive from a start with parallel spins.", "The band gap is direct, at Γ."], "on_the_method": {"known_error": "On compounds with a large volume per atom in our tests, it missed measured formation enthalpies by 0.06 eV per atom and volumes by 1.7% on average. Its competing phases and elements may have used any of our builds. Put on one zero, their energies agreed within 0.13 meV per atom in nine of ten, but about one magnetic run in fifty ended in another state."}}, "run_times": {"relaxation_and_ground_state": ["The learned potential PET-MAD, first guess at the structure, which DFT may not use (7 atoms): 11 s on 4 vCPUs (AMD EPYC).", "Our DFT code, r²SCAN+rVV10 single point, 3 runs (7 atoms): from 10 s (32 k-points) to 23 s (180 k-points) on 4 vCPUs (Intel Xeon), summing to 52 s.", "Our DFT code, r²SCAN+rVV10 relaxation (7 atoms, 48 k-points, 6 steps): 23 s on 4 vCPUs (Intel Xeon).", "Our DFT code, r²SCAN+rVV10 single point with band energies (7 atoms, 48 k-points, bands at 92 k-points): 10 s on 16 vCPUs (Intel Xeon).", "Our DFT code, r²SCAN+rVV10 single point with band energies (7 atoms, 48 k-points, bands at 5 k-points): 10 s on 4 vCPUs (Intel Xeon).", "Our DFT code, r²SCAN+rVV10+SOC single point with band energies (7 atoms, 32 k-points, bands at 10 k-points): 7 s on 16 vCPUs (AMD EPYC).", "Together these used 11 vCPU-minutes."]}}